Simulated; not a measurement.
{"formula": "Ba3In2O5Te", "space_group": "P4/mmm", "property": "orbital make-up of the electronic states", "method": {"name": "r²SCAN, with Löwdin's projections of the states", "program": "our DFT code", "known_error": "In our tests on 61 crystals, our DFT code and VASP agreed within 0.05 eV on a centre and 1 point on a share nine times in ten, but another choice of orbitals often changes a share by 10 to 60% of itself, and typically moves a centre by 0.1 eV, or by 0.3 for an early metal's d and 0.7 for a metal's p."}, "notes": ["Our DFT code projects the states on free atoms' orbitals, made orthogonal by Löwdin's method, and our own script averages over energy, so counts and shares are approximate.", "A shell's centre is the mean energy of the middle 80% of its filled states, over all its element's atoms, and its marks are the means around their 10% and 90% points. Its count includes its share of the bonds, so a formally empty shell has one too.", "What a shell has below the lowest energy that is counted, as in the 2s bands of N, O and F, is left out, so its count can be short.", "Energies are from the valence-band top, and states are counted down to −12 eV, or −17 for Ba 5p, In 5s and Te 5s. A shell may have gaps between its marks, so its centre is a mean and needn't be a level. Weight in a distant band can pull a mark far out, and the centre too.", "The shares of the highest filled and the lowest empty state are means over any states that are degenerate with them. Those within 0.3 eV can differ, since a flatter band nearby can outweigh that state.", "The rest of the states lies in shells that aren't named, such as most elements' outer s, or in no orbital, as between the atoms. Most metals' empty p shells aren't projected on, so their neighbours' counts and shares take in part of that weight.", "The empty d shell of Ba is projected on for the shares, and not for the counts.", "The d shell of Ba is wide enough to take in part of the neighbours' states, so its weight in the filled states can be too high.", "These states are calculated without spin–orbit coupling, which would split Ba 5p, In 5p and Te 5p, and could mix or swap the make-up of the band edges.", "The remaining notes are on the crystal's structure and ground state.", "The gap of an oxide of Zn, Cd, In or tetravalent Sn in r²SCAN is often half the real one.", "With spin–orbit coupling a gap in r²SCAN is usually too narrow, so it needn't be nearer the real one than the gap without."], "values": {"filled_shells": {"Ba 5p": {"electrons_per_atom": 5.9, "centre_eV": -12.22, "lower_mark_eV": -12.7, "upper_mark_eV": -11.4}, "In 5s": {"electrons_per_atom": 0.6, "centre_eV": -6.18, "lower_mark_eV": -7.7, "upper_mark_eV": -4.3}, "In 5p": {"electrons_per_atom": 0.8, "centre_eV": -3.87, "lower_mark_eV": -5.6, "upper_mark_eV": -2.4}, "O 2p": {"electrons_per_atom": 5.1, "centre_eV": -2.77, "lower_mark_eV": -5.0, "upper_mark_eV": -1.8}, "Te 5s": {"electrons_per_atom": 1.8, "centre_eV": -9.48, "lower_mark_eV": -10.6, "upper_mark_eV": -9.4}, "Te 5p": {"electrons_per_atom": 5.2, "centre_eV": -1.13, "lower_mark_eV": -2.1, "upper_mark_eV": -0.2}}, "shares_within_0.3_eV_of_the_valence_band_top_percent": {"Te 5p": 82, "Ba 5d": 12, "O 2p": 3, "the rest": 3}, "shares_within_0.3_eV_of_the_conduction_band_bottom_percent": {"In 5s": 46, "Ba 5d": 11, "O 2p": 5, "In 5p": 5, "Te 5p": 2, "Te 5s": 2, "the rest": 30}, "shares_of_the_highest_filled_state_percent": {"Te 5p": 84, "Ba 5d": 9, "O 2p": 4, "the rest": 3}, "shares_of_the_lowest_empty_state_percent": {"In 5s": 49, "Ba 5d": 10, "In 5p": 4, "Te 5s": 2, "the rest": 34}}, "structure": {"cell": {"a": 4.266, "c": 11.963}, "sites": [["Ba", "1a", 0, 0, 0], ["Ba", "2g", 0, 0, 0.3347], ["In", "2h", 0.5, 0.5, 0.1727], ["O", "1c", 0.5, 0.5, 0], ["O", "4i", 0, 0.5, 0.1942], ["Te", "1d", 0.5, 0.5, 0.5]], "relaxed_in": "r²SCAN", "starting_structure": "a calculated one, made by putting other elements into a structure from the Materials Project or the Crystallography Open Database and relaxing it with the learned potential PET-OMat"}, "ground_state": {"method": "r²SCAN", "program": "our DFT code", "energy_above_hull_meV_per_atom": 0, "magnetic_order": "none"}, "notes_on_the_results": {"notes": ["The highest energy at which Ba 5p holds most of the states is −11.64 eV, and the next band begins 1.95 eV above that."]}, "run_times": {"this_property": ["Our DFT code, r²SCAN single point with density of states, 2 runs (11 atoms, 147 k-points, 845-point k-mesh for the density of states): 10 to 11 s each on 16 vCPUs (AMD EPYC).", "Of these, the runs added for the analysis of the shells (methods run: r²SCAN) used 2.7 vCPU-minutes.", "Of these, the runs added for the analysis of the band edges (methods run: r²SCAN) used 2.9 vCPU-minutes.", "A calculation may also rest on runs that weren't added for it."]}}